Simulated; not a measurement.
{"material": "amorphous Al₇₆Zr₁₈Si₆ oxide", "nominal_atomic_percent": {"Al": 29.01, "O": 61.83, "Si": 2.29, "Zr": 6.87}, "how_its_cells_were_made": "The learned potential PET-MAD-S 1.6 cooled 6 melts of about 99 atoms (starting temperature 2900 to 3300 K) at 65 to 73 K/ps, with its pressure corrected to DFT's, to 45% of their starting temperature, and then to 300 K in a few ps. VASP, in r²SCAN+rVV10 without spin, then relaxed each glass's atoms and volume at 0 K. Springs kept the hot anions from pairing. So fast a quench leaves more disorder than a real glass has, and the composition may really crystallise or unmix.", "cell": "Number 5 of 6. One cell's values scatter about the glass's.", "atoms_in_the_cell": {"Al": 30, "O": 63, "Si": 2, "Zr": 7}, "structure": {"method": "A learned potential's quench, last relaxed in r²SCAN+rVV10 by our DFT code.", "cubic_cell_side_angstrom": 10.576, "positions_angstrom": {"Al": [[1.56, 5.9, 5.35], [3.39, 0.65, 5.86], [5.24, 2.56, 2.68], [6.25, 10.34, 2.36], [3.16, 3.72, 6.1], [10.25, 4.93, 7.59], [7.95, 2.45, 4.0], [7.52, 3.89, 1.18], [9.94, 7.78, 4.62], [5.58, 5.65, 10.47], [8.21, 2.82, 6.81], [5.55, 9.32, 7.24], [8.99, 5.88, 9.86], [3.63, 10.45, 2.7], [4.24, 8.54, 4.74], [9.33, 0.46, 5.35], [9.82, 7.62, 1.28], [1.31, 10.35, 1.29], [2.04, 0.75, 8.91], [5.74, 6.81, 7.43], [7.75, 1.42, 9.63], [8.05, 9.19, 0.06], [5.94, 1.74, 5.87], [0.68, 3.45, 9.89], [1.53, 8.62, 9.65], [0.27, 3.2, 5.06], [9.97, 0.6, 8.44], [9.17, 10.28, 2.68], [9.66, 2.3, 1.54], [8.46, 7.44, 6.94]], "O": [[5.03, 1.02, 1.91], [6.09, 2.29, 4.16], [6.01, 3.94, 2.01], [2.4, 0.31, 7.27], [8.41, 6.7, 5.21], [1.28, 5.49, 7.1], [6.1, 5.69, 4.13], [3.67, 3.33, 2.87], [3.13, 5.12, 4.97], [2.04, 4.48, 9.63], [9.61, 9.65, 4.24], [8.71, 7.64, 10.25], [9.7, 1.92, 4.38], [2.19, 5.77, 2.3], [5.13, 4.04, 10.03], [8.67, 3.45, 2.56], [10.13, 7.06, 2.97], [1.72, 2.82, 5.91], [6.73, 5.62, 6.72], [7.73, 0.69, 2.91], [0.32, 3.38, 1.01], [6.98, 8.22, 7.53], [0.63, 1.77, 9.25], [0.27, 4.98, 4.55], [1.11, 3.03, 3.33], [2.54, 7.24, 10.3], [8.7, 10.49, 9.67], [9.11, 6.24, 8.02], [4.21, 2.28, 6.21], [5.0, 6.48, 8.97], [9.75, 8.43, 6.4], [4.83, 9.44, 8.79], [3.84, 4.5, 7.54], [4.85, 7.9, 6.31], [3.84, 7.33, 3.55], [4.17, 9.3, 1.3], [7.41, 5.28, 0.06], [6.05, 1.38, 9.51], [2.39, 1.21, 1.75], [7.85, 3.93, 5.11], [1.96, 7.87, 8.02], [2.92, 9.52, 5.37], [3.13, 1.12, 4.05], [9.8, 3.59, 6.58], [7.79, 1.32, 5.72], [2.11, 9.43, 2.62], [5.13, 9.7, 3.64], [10.31, 0.64, 1.71], [10.08, 5.92, 0.77], [6.55, 9.87, 0.66], [6.47, 2.86, 7.2], [3.53, 1.61, 9.33], [10.35, 0.36, 6.7], [8.69, 8.95, 1.73], [9.93, 4.37, 9.23], [2.35, 10.17, 10.29], [4.7, 6.3, 1.29], [0.54, 9.79, 8.69], [8.24, 2.43, 0.41], [1.1, 7.56, 5.15], [0.64, 8.64, 0.71], [5.27, 0.12, 6.24], [8.68, 1.88, 8.24]], "Si": [[2.44, 2.23, 3.03], [7.28, 5.45, 5.2]], "Zr": [[0.4, 5.04, 2.44], [4.39, 5.41, 3.12], [4.65, 0.0, 10.3], [2.78, 5.94, 8.65], [1.2, 9.18, 6.66], [2.9, 7.71, 1.66], [4.87, 2.91, 8.54]]}}, "density": {"method": "The volume that VASP's r²SCAN+rVV10 gave after the learned potential's quench.", "known_error": "It was 4% from the measured density (root mean square) in 45 oxide glasses and dense films.", "g_per_cm3": 3.53}, "thermal_conductivity": {"method": "Calculated by the harmonic theory of Allen and Feldman, in r²SCAN+rVV10 without spin, by our plane-wave PAW DFT code. That relaxed the cell's atoms again at its volume, to 0.003 eV/Å, and found its force constants by perturbation theory, at 500 eV and Γ. They were interpolated to 4×4×4 wavevectors, with the long-ranged forces of the Born charges. A mode's diffusivity sums its couplings to the others by the heat flux, and we gave that sum's delta function a Gaussian's standard deviation of 1.4 meV, which is four spacings of the lower half of the modes. The modes have Bose–Einstein statistics, and the structure is frozen at every temperature. Anharmonicity, the long free paths of sound waves, any electrons' heat and a film's interfaces are left out.", "known_error": "It usually reads low, and it failed its check on films. For about 55 bulk oxide glasses at room temperature, it gave a median 0.8 of the measured value, and 0.65 to 1.1 for eight in ten. About a quarter of those were measured as diffusivities, which we multiplied by our own heat capacities. For 19 oxide and nitride films the median was 0.8 too, but that range was 0.5 to 1.6, and it predicted the changes between one laboratory's films no better than assuming none. In–Zn and In–Ga–Zn oxides read 0.45 to 0.75, and no oxide of Hf or Zr could be checked. Other temperatures are nearly unchecked, and the cold values can be much lower still, as Si₃N₄'s was at 100 K.", "cautions": ["Some of these results are doubtful; see the notes after them."], "at_300_k_w_per_m_k": 1.22, "along_x_y_and_z_at_300_k_w_per_m_k": [1.22, 1.24, 1.21], "by_temperature_w_per_m_k": {"100 K": 0.509, "150 K": 0.772, "200 K": 0.97, "250 K": 1.11, "300 K": 1.22, "400 K": 1.36, "500 K": 1.44, "600 K": 1.49}, "notes_on_the_results": {"cautions": ["In this cell, halving or doubling the Gaussian changes the value at 100 K by 10%."]}}, "dielectric_response": {"method": "Perturbation theory in r²SCAN+rVV10 by our DFT code, on a shifted 2×2×2 mesh, with the ions' part from the harmonic modes at Γ. One soft mode can dominate that part in a cell.", "known_error": "These weren't themselves checked against measurements. In 356 oxide cells both constants were a median 2% above those of a method in VASP, whose static constant erred by about 25% against measured oxides. That one was 1.6 to 1.8 times too high for five of nine films with much La or Zr, and only 0.4 to 0.6 of the four highest measured constants, those of Nb₂O₅, SrTa₂O₆, LaLuO₃ and a bismuth borate.", "electronic_dielectric_constant": 3.08, "static_dielectric_constant": 9.12, "mean_born_charges_e": {"Al": 2.8, "O": -1.95, "Si": 3.4, "Zr": 4.62}}, "run_times": ["r²SCAN+rVV10 relaxation, perturbation theory with a field and Allen–Feldman sums in our DFT code (102 atoms): 380 s on 16 vCPUs (AMD EPYC)."]}